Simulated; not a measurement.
{"formula": "ZrNF", "space_group": "P2_1/c", "property": "dielectric response", "method": {"name": "r²SCAN perturbation theory, at 0 K", "program": "dft", "known_error": "In our tests against measurements, in r²SCAN, electronic permittivities over 5, in transition metals' compounds, were typically 16% too high (12 crystals), and static ones from 20 to 40 were 16% off (20, mostly measured at room temperature)."}, "notes": ["The indices and the reflectance, at normal incidence, hold well below the gap and above the vibrations, and the polarisability is by Clausius and Mossotti's relation. A single permittivity is a mean over directions, and the single index and the reflectance follow from the mean electronic permittivity. The principal indices are listed lowest first, and the birefringence is their spread.", "Tensors have x along a and y in the plane of a and b, and a Born tensor is that of the atom at its site's listed position, with a row for each direction of the field.", "The listed frequencies are harmonic, at Γ and transverse, with each degenerate set given once. Stability away from Γ wasn't calculated.", "The remaining notes are on the crystal's structure and ground state.", "The gap in r²SCAN is typically 20 to 30% too narrow, by our tests."], "caution": "Some of these results are doubtful; see the notes after them.", "values": {"static_permittivity": 21.0, "electronic_permittivity": 5.58, "ionic_permittivity": 15.4, "refractive_index": 2.36, "principal_refractive_indices": [1.901, 2.549, 2.573], "birefringence": 0.673, "reflectance_below_the_gap": 0.164, "electronic_polarisability_Å3_per_formula_unit": 5.48, "static_permittivity_tensor": [[8.92, 0, -2.97], [0, 29.6, 0], [-2.97, 0, 24.4]], "electronic_permittivity_tensor": [[3.7, 0, -0.49], [0, 6.62, 0], [-0.49, 0, 6.41]], "born_charges_e": [{"site": "Zr", "mean": 4.99, "tensor": [[3.56, 0.09, -0.31], [-0.26, 5.89, -0.06], [-0.33, -0.13, 5.53]]}, {"site": "N", "mean": -3.51, "tensor": [[-1.5, -0.08, 0.57], [0.09, -4.61, 0.1], [0.56, 0.61, -4.42]]}, {"site": "F", "mean": -1.48, "tensor": [[-2.06, 0.57, -0.26], [0.58, -1.27, -0.28], [-0.23, -0.28, -1.11]]}], "infrared_active_frequencies_cm-1": [129, 139, 180, 225, 232, 258, 322, 333, 385, 404, 405, 447, 460, 633, 810], "permittivity_that_each_adds": [2.01, 2.68, 0.11, 0.1, 0.4, 0.21, 0.14, 0.79, 0.69, 3.2, 0.67, 1.19, 3.07, 0.1, 0.03], "other_optical_frequencies_cm-1": [100, 157, 175, 191, 229, 233, 249, 290, 304, 333, 350, 366, 418, 457, 476, 672, 688, 809], "highest_polar_longitudinal_frequency_cm-1": 829}, "structure": {"cell": {"a": 5.376, "b": 5.323, "c": 5.395, "beta": 99.98}, "sites": [["Zr", "4e", 0.1796, 0.0214, 0.2848], ["N", "4e", 0.0374, 0.7473, 0.5092], ["F", "4e", 0.4508, 0.1708, 0.6591]], "relaxed_in": "r²SCAN", "starting_structure": "a calculated one from the Materials Project"}, "ground_state": {"method": "r²SCAN", "program": "dft", "energy_above_hull_meV_per_atom": 0, "magnetic_order": "none"}, "notes_on_the_results": {"notes": ["The k-mesh may be coarse for the vibrations. It wasn't refined further, since a small error in their forces would change the static permittivity by under 4%.", "Of the 15.4 that the ions add to the mean permittivity, 3.20 comes from the vibration at 404 cm⁻¹ (kinetic energy 80% N and 11% F), 3.07 from that at 460 cm⁻¹ (88% N and 11% Zr) and 2.68 from that at 139 cm⁻¹ (81% F and 18% Zr). The lowest vibration that adds 0.1 or more is at 129 cm⁻¹ (84% F and 13% Zr), and adds 2.01. The polar vibrations' mean frequency, weighted by what each adds and taken over inverse squares, is 215 cm⁻¹.", "The lowest optical vibration's kinetic energy is 99% F, and the highest one's 98% N.", "The structure's symmetry forbids piezoelectricity."]}, "run_times": {"this_property": ["r²SCAN DFPT Γ-point phonons, permittivity and Born charges with their ground state (12 atoms, 72 k-points, further k-points of its own for the field's response): 18 s on 16 vCPUs (AMD EPYC)."]}}